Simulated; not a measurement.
{"formula": "Co2As2O5", "space_group": "P-1", "property": "relaxed structure and formation energy", "method": {"name": "r²SCAN+U (U = 2.3 eV on Co)", "program": "dft", "known_error": "On oxides and halides with a U in our tests, it missed measured formation enthalpies by 0.03 eV per atom and volumes by 1% on average. Its competing phases and elements may have used any of our builds. Put on one zero, their energies agreed within 0.13 meV per atom in nine of ten, but about one magnetic run in fifty ended in another state."}, "notes": ["The hull is built from a list of measured and predicted phases of these elements, in the same method. Most of those were relaxed by a learned potential and then loosely by DFT, which in a few left the potential's cell as it was.", "The energies of the metals with a U, and of O₂, F₂ and Cl₂, each have a shift that is fitted to measured formation enthalpies.", "A label such as Co1 counts that element's sites, in the structure's order.", "The formation energy is relative to Co's fitted energy, black As (not its usual form) and O₂'s fitted energy.", "Our list of phases has no other structure of this formula, so none was compared.", "In our tests on oxides, the gap in r²SCAN with a U missed measured ones by 0.5 eV on average, and was about as often too wide as too narrow.", "r²SCAN+U can choose the wrong magnetic order, or give one to a crystal that really has none."], "caution": "Some of these results are doubtful; see the notes after them.", "values": {"formation_energy_eV_per_atom": -1.346, "energy_above_hull_meV_per_atom": 0, "band_gap_eV": 2.8, "gap_is_direct": false, "least_direct_gap_eV": 2.81, "density_g_per_cm3": 4.76, "volume_Å3_per_atom": 13.47, "magnetic_order": "ferrimagnetic", "kind_of_order_is_decided_in_this_method": false, "net_moment_μB_per_formula_unit": 3.0, "dimensions_of_bonding": 3, "is_polar": false, "nearest_neighbours_Å": {"As–O": 1.76, "Co–O": 1.97}, "neighbours": {"Co1 and Co4": "6 O at 2.00 to 2.25 Å [CoO₆ octahedron, uneven bonds, angles 72 to 104°]", "Co2": "5 O at 1.97 to 2.24 Å", "Co3": "4 O (1 at 1.99, 2 at 2.00 and 1 at 2.02 Å) [CoO₄, with angles of 86 to 139°]", "As1, As2, As3 and As4": "3 O at 1.76 to 1.86 Å [AsO₃ trigonal pyramid]", "O1, O3, O6 and O9": "1 As at 1.76 to 1.78 Å and 2 Co at 1.97 to 2.04 Å", "O2, O4, O7 and O8": "1 As at 1.78 to 1.82 Å and 3 Co at 2.00 to 2.25 Å", "O5": "2 As at 1.81 and 1.86 Å (128° apart) and 1 Co at 2.24 Å", "O10": "2 As at 1.77 and 1.78 Å (132° apart)"}, "shortest_distances_of_other_pairs_Å": {"Co–Co": 2.94}, "lowest_mixture_of_other_formulas": [{"formula": "CoAs2O4", "space_group": "P4_2/mbc", "share_of_atoms": 0.535, "formation_energy_eV_per_atom": -1.362, "structure_is_from": "the Materials Project"}, {"formula": "Co7O2(AsO6)(AsO4)", "space_group": "Imma", "share_of_atoms": 0.438, "formation_energy_eV_per_atom": -1.394, "structure_is_from": "the Materials Project"}, {"formula": "As", "share_of_atoms": 0.028}], "energy_above_that_mixture_meV_per_atom": -8}, "structure": {"cell": {"a": 6.265, "b": 9.307, "c": 9.311, "alpha": 65.97, "beta": 78.62, "gamma": 81.98}, "sites": [["Co", "2i", 0.1023, 0.1567, 0.4135], ["Co", "2i", 0.1755, 0.5428, 0.734], ["Co", "2i", 0.3584, 0.3681, 0.0579], ["Co", "2i", 0.4021, 0.8458, 0.6089], ["As", "2i", 0.1131, 0.7476, 0.9642], ["As", "2i", 0.2373, 0.1696, 0.7208], ["As", "2i", 0.2732, 0.9874, 0.2251], ["As", "2i", 0.2851, 0.4908, 0.3906], ["O", "2i", 0.0887, 0.3873, 0.3678], ["O", "2i", 0.1161, 0.7574, 0.7667], ["O", "2i", 0.1267, 0.358, 0.9433], ["O", "2i", 0.1901, 0.9067, 0.4366], ["O", "2i", 0.2749, 0.3781, 0.6086], ["O", "2i", 0.3218, 0.5941, 0.0252], ["O", "2i", 0.3225, 0.0916, 0.571], ["O", "2i", 0.3749, 0.156, 0.2351], ["O", "2i", 0.4778, 0.6106, 0.6671], ["O", "2i", 0.4827, 0.1259, 0.8047]], "relaxed_in": "r²SCAN+U (U = 2.3 eV on Co)", "before_relaxation": {"source": "a calculated one from the Materials Project", "space_group": "P-1", "cell": {"a": 6.214, "b": 9.251, "c": 9.261, "alpha": 66.01, "beta": 78.98, "gamma": 82.22}, "sites": [["Co", "2i", 0.1005, 0.1543, 0.4115], ["Co", "2i", 0.175, 0.5455, 0.7335], ["Co", "2i", 0.357, 0.3699, 0.0554], ["Co", "2i", 0.3994, 0.8508, 0.609], ["As", "2i", 0.1156, 0.7484, 0.9688], ["As", "2i", 0.2369, 0.1678, 0.7206], ["As", "2i", 0.2706, 0.9887, 0.2212], ["As", "2i", 0.2865, 0.491, 0.3903], ["O", "2i", 0.0909, 0.3845, 0.3642], ["O", "2i", 0.1202, 0.7602, 0.769], ["O", "2i", 0.1261, 0.3595, 0.9409], ["O", "2i", 0.1875, 0.906, 0.4352], ["O", "2i", 0.2692, 0.3779, 0.6099], ["O", "2i", 0.325, 0.5926, 0.0297], ["O", "2i", 0.327, 0.0927, 0.5666], ["O", "2i", 0.3769, 0.1578, 0.231], ["O", "2i", 0.474, 0.6129, 0.6631], ["O", "2i", 0.4842, 0.1271, 0.8061]]}}, "notes_on_the_results": {"notes": ["DFT reaches this structure both by itself and after a learned potential has taken the relaxation's first steps. No distortion of lower symmetry was looked for, except any that an order of spins or orbitals brings, so the crystal may be unstable against one.", "Its formula gives only the ratio of its atoms. Judged by their distances, some form AsO3 and As3O7 groups.", "Through its 4 to 6 O, each Co shares edges with 1 to 5 Co and 0 to 1 As, and corners with 1 to 3 Co (Co–O–Co 104 to 110°) and 4 to 6 As. Through its 3 O, each As shares an edge with 0 to 1 Co, and corners with 4 to 7 Co and 0 to 2 As (As–O–As 128 to 132°).", "The relaxed crystal is itself among the listed phases, one from the Materials Project, and the Materials Project or the COD lists a sample in its space group.", "The magnetic order is undecided, since the lowest states are too close to rank with confidence.", "The gap depends on the order: in r²SCAN+U and on the same k-points, another state, with opposed spins and no net moment, has a gap that is 0.12 eV wider.", "Occupations of the d shells' natural orbitals, out of 1 for each spin, with U = 2.3 eV on Co: Co1, majority 1.00 × 2, 0.99 × 3 and minority 0.99 × 2, 0.13, 0.11, 0.04; Co2, majority 1.00 × 2, 0.99 × 3 and minority 0.99 × 2, 0.12, 0.09, 0.07; Co3, majority 1.00 × 2, 0.99 × 3 and minority 0.99 × 2, 0.14, 0.07, 0.06; Co4, majority 1.00 × 3, 0.99 × 2 and minority 0.99 × 2, 0.12, 0.11, 0.04.", "The electrons with a U may settle in several states, and this is the lowest that a search found in this cell.", "The band gap is indirect, from a point near k = (0.14, 0.14, 0.48) to Γ. Both edges of the gap belong to the minority spin. The least direct gap within one spin lies at a point near k = (0, 0.08, 0.25). Here k is in the reciprocal axes of the conventional cell."]}, "run_times": {"relaxation_and_ground_state": ["The learned potential PET-OMat, first guess at the structure, which DFT may not use (36 atoms): 34 s on 4 vCPUs (Intel Xeon).", "r²SCAN+U single point, 65 runs: from 14 s (36 atoms, 24 k-points, light settings) to 4.4 min (72 atoms, 48 k-points, spin-polarised) on 16 vCPUs (AMD EPYC), summing to 52 min.", "r²SCAN+U search for the lowest filling of the orbitals, 3 runs (36 atoms, 8 k-points, spin-polarised, light settings): 57 s to 7.3 min each on 16 vCPUs (AMD EPYC), summing to 14 min.", "r²SCAN+U relaxation, 2 runs (36 atoms, spin-polarised): 1.9 min (18 k-points, 8 steps) and 1.9 min (24 k-points, 10 steps) on 16 vCPUs (AMD EPYC).", "r²SCAN+U single point with band energies, 2 runs (36 atoms, 96 k-points, spin-polarised): 1.7 min (bands at 37 k-points) and 2.2 min (bands at 86 k-points) on 16 vCPUs (AMD EPYC).", "Together these used 20 vCPU-hours."]}}